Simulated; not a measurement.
{"formula": "Cu2GaAlTe4", "space_group": "I-4", "property": "point defect", "of": {"defect": "Te vacancy"}, "method": {"name": "HSE06 supercell at one k-point, with the atoms held where r²SCAN+rVV10 left them after a search in PBEsol, and corrected for its size", "program": "VASP 6.6.1, with our DFT code for the band gap and the permittivities, and pydefect 0.10.1 for the correction", "known_error": "Seven anion vacancies' levels were 0.5 eV from measured ones on average."}, "notes": ["Charges from +2 to −4 were calculated, in a supercell of 48 atoms whose images lie 11.2 Å apart. There, at one mean-value k-point, away from Γ, VASP relaxed 21 defect structures with PBEsol, and then, with r²SCAN+rVV10, the best at each charge that the defect held. A relaxation stops, often at its first step in the second functional, once it is predicted to gain under 4 meV more in the first or 8 meV in the second, and that gain is counted. One that runs out of steps may have up to 50 meV left. The size correction (after Kumagai and Oba) uses a static permittivity of 11.4 to 12.0 by axis.", "The remaining notes are on the crystal's structure and ground state.", "r²SCAN+rVV10 puts Cu's and Ag's filled d levels too high, so such a compound's gap is typically 0.6 to 1.1 eV too narrow, and can close.", "With spin–orbit coupling a gap in r²SCAN+rVV10 is usually too narrow, so it needn't be nearer the real one than the gap without."], "caution": "Some of these results are doubtful; see the notes after them.", "structure": {"cell": {"a": 6.009, "c": 11.95}, "sites": [["Cu", "2a", 0, 0, 0], ["Cu", "2c", 0, 0.5, 0.25], ["Ga", "2b", 0, 0, 0.5], ["Al", "2d", 0, 0.5, 0.75], ["Te", "8g", 0.2395, 0.2497, 0.1253]], "relaxed_in": "r²SCAN+rVV10", "starting_structure": "a calculated one from the Open Quantum Materials Database"}, "values": {"host_band_gap_eV": 1.59, "stable_charges": [2, 0, -2], "transition_levels": [{"charges": "+2/0", "above_valence_band_eV": 0.04, "below_conduction_band_eV": 1.55}, {"charges": "0/-2", "above_valence_band_eV": 1.06, "below_conduction_band_eV": 0.53}]}, "ground_state": {"method": "r²SCAN+rVV10", "program": "our DFT code", "energy_above_hull_meV_per_atom": 1, "magnetic_order": "none"}, "notes_on_the_results": {"notes": ["VASP then ran HSE06 on five of the defect's structures and on the perfect cell, with the atoms held. Those are the states that were stable in r²SCAN or might become so, and the hybrid hasn't tested any other charge. The valence-band top is the perfect cell's highest level, moved by r²SCAN's step from its k-point to the true top, and the gap of 1.6 eV is HSE06's by our DFT code. These values leave out spin–orbit coupling, which narrows the ground state's gap by 0.16 eV.", "As the Fermi level rises through the gap, the defect's charge goes from +2 to 0, then −2. (+2/0) lies 0.04 eV above the valence-band top and 1.55 eV below the conduction-band bottom. It takes more than one electron at once (negative U), and there the charge +1 lies at most 0.04 eV higher (as 0 with a free hole). (0/−2) lies 1.06 eV above the valence-band top and 0.53 eV below the conduction-band bottom. It takes more than one electron at once (negative U), and there the charge −1 lies 0.19 eV higher.", "Counting from the valence-band top, the study from r²SCAN+rVV10's energies, in the same gap, has (0/−2) at 0.94 eV.", "At a charge of +2, its 2 nearest Cu (at first 2.56 Å away) move about 0.55 Å outwards, its nearest Al (at first 2.63 Å away) moves about 0.7 Å outwards, and its nearest Ga (at first 2.64 Å away) moves about 0.6 Å outwards. At a charge of 0, its 2 nearest Cu (at first 2.56 Å away) move about 0.55 Å outwards, its nearest Al (at first 2.63 Å away) moves about 0.45 Å inwards, and its nearest Ga (at first 2.64 Å away) moves about 0.65 Å inwards. At a charge of −2, one Cu atom nearby moves 2.1 Å, into the empty site, and then has 1 Ga at 2.33 Å, 1 Cu at 2.38 Å and 1 Al at 2.40 Å, while one other Cu atom moves 1.2 Å.", "That near the valence-band top, and at so high a charge, (+2/0) may not lie in the gap at all, given the error of the correction for the cell's size.", "At a charge of −2 it has in effect become Cu on Te's site beside a vacancy of Cu. No barrier to that change was calculated, so a plain vacancy may persist, with other levels. Only the nearest neighbours are listed, so longer bonds may be left out."]}, "run_times": {"this_property": ["Our DFT code, r²SCAN single point, 2 runs (8 atoms): 13 s (4×4×4 k-mesh) and 22 s (200 k-points) on 4 vCPUs.", "Our DFT code, r²SCAN single point with band energies, 3 runs (8 atoms): from 12 s (5×5×5 k-mesh, bands at 4 k-points) to 27 s (4×4×4 k-mesh, bands at 62 k-points) on 4 vCPUs (AMD EPYC), summing to 55 s.", "Our DFT code, HSE06 single point with band energies (8 atoms, 75 k-points, bands at 4 k-points): 96 s on 16 vCPUs (AMD EPYC).", "Our DFT code, r²SCAN DFPT Γ-point phonons, permittivity and Born charges with their ground state (8 atoms, 5×5×5 k-mesh, 8×8×8 k-mesh for the density and further k-points of its own for the field's response): 89 s on 16 vCPUs (AMD EPYC).", "pydefect, finite-size charge corrections, 27 runs: 2 to 3 s each on 4 vCPUs, summing to 57 s.", "Its runs, timed or not, include those on the perfect crystal, and the semilocal search for the defect's structures."]}}